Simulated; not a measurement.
{"formula": "HgCoV2O7", "space_group": "C2", "property": "refractive index and optical absorption", "method": {"name": "r²SCAN+U by independent particles, moved to HSE06's gap, without excitons, local fields, phonons or spin–orbit coupling", "program": "dft", "known_error": "We have no test on magnets, and in our tests on 54 other crystals with direct gaps over 1.2 eV, it missed the refractive index measured below the gap by 3% on average."}, "notes": ["In a magnet one shift for all transitions is crude, and those within an ion's own shell, which colour many such crystals, are missing. If p, d or f levels of Hg form a band edge, spin–orbit coupling mixes them, which can brighten a weak or forbidden transition, though not one that parity forbids.", "The onsets share the error of HSE06's gap. In our tests on 44 magnetic insulators of 3d metals, HSE06 missed the measured gap, mostly an edge of absorption, by 0.7 eV on average, and was usually too wide.", "The remaining notes are on the crystal's structure and ground state.", "In our tests on oxides, the gap in r²SCAN with a U missed measured ones by 0.5 eV on average, and was about as often too wide as too narrow.", "r²SCAN+U can choose the wrong magnetic order, or give one to a crystal that really has none."], "values": {"refractive_index_at_long_wavelengths": 2.23, "electronic_permittivity": 4.95, "refractive_index_at_589_nm": 2.34, "refractive_index_at_589_nm_by_polarisation": {"at 25° from a": 2.21, "along b": 2.38, "at 39° from c": 2.43}, "birefringence_at_long_wavelengths": 0.194, "birefringence_at_589_nm": 0.224, "abbe_number": 13, "onset_of_direct_absorption_at_1_per_μm_eV": 3.08, "onset_above_band_gap_eV": 0.22, "onset_of_direct_absorption_at_10_per_μm_eV": 3.59, "direct_absorption_at_589_nm_per_μm": 0, "efficiency_of_an_ideal_solar_cell_0.5_μm_thick_by_direct_absorption_percent": 4.1}, "structure": {"cell": {"a": 7.109, "b": 8.608, "c": 4.898, "beta": 103.93}, "sites": [["Hg", "2a", 0, 0, 0], ["Co", "2a", 0, 0.389, 0], ["V", "4c", 0.2147, 0.7248, 0.4111], ["O", "2b", 0, 0.7909, 0.5], ["O", "4c", 0.112, 0.2084, 0.2808], ["O", "4c", 0.172, 0.5559, 0.2451], ["O", "4c", 0.2319, 0.3663, 0.8095]], "relaxed_in": "r²SCAN+U (U = 2.3 eV on Co and 1 eV on V)", "starting_structure": "a calculated one from the Open Quantum Materials Database"}, "ground_state": {"method": "r²SCAN+U", "program": "dft", "energy_above_hull_meV_per_atom": 2, "magnetic_order": "antiferromagnetic"}, "notes_on_the_results": {"notes": ["Every transition is moved up by 0.80 eV, which makes the least direct gap 2.87 eV, as in HSE06. That is also its band gap.", "The transition across r²SCAN+U's least direct gap is weak: its Kane energy 2|p|²/m is 0.03 eV, as a mean over polarisations. That is summed over the 2 transitions within about 0.03 eV of the lowest. The first transition at that point whose mean Kane energy is 1 eV or more lies 2.51 eV higher.", "The polarisations' onsets lie close together: their spread, from where one reaches 1 per μm to where all do, is 0.06 eV.", "Up to 10 eV, the mean ε₂, smoothed by 0.1 eV, has a peak of 6.1 at 6.3 eV.", "Sunlight (AM1.5G) offers 2.6 mA/cm² above the band gap of 2.87 eV, of which a film 500 nm thick on a mirror, with no reflection at its front, absorbs 1.7. With only the radiative loss of a perfect absorber with that gap, a film's efficiency would be 4.1%."]}, "run_times": {"this_property": ["HSE06 single point with band energies (22 atoms, 3×3×3 k-mesh, bands at 5 k-points, spin-polarised): 2.3 min on 16 vCPUs (Intel Xeon).", "r²SCAN+U single point with independent-particle optics (22 atoms, 144 k-points, 72-point k-mesh for the optics, 199 bands, k·p interpolation between the k-points, spin-polarised): 2.7 min on 16 vCPUs (Intel Xeon).", "r²SCAN+U single point with independent-particle optics (22 atoms, 144 k-points, 1 k-point for the optics, 62 empty bands, spin-polarised): 1.7 min on 16 vCPUs (Intel Xeon).", "Together these used 1.8 vCPU-hours."]}}